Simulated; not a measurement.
{"formula": "CsNiTc2O8", "space_group": "P-1", "property": "Bader charges", "method": {"name": "r²SCAN+U (U = 2.4 eV on Ni), with Bader's analysis of the density", "program": "our DFT code", "known_error": "In our tests on over 100 crystals, our DFT code's and VASP's mean charges of an element differed by 0.01 e in the median, and by about 0.3 e at most, in perchlorates, where our DFT code's match a calculation with all the electrons."}, "notes": ["A Bader charge is not an oxidation state: in a salt it's usually smaller, and in an alloy it also counts how the atoms share the space.", "Our own script averages the atoms' charges, and gives any maximum of the density on a bond between two like atoms of a non-metal or metalloid to those atoms.", "Electrons between the atoms, as in an electride, count as an atom's unless the density has a maximum there.", "The remaining notes are on the crystal's structure and ground state.", "r²SCAN+U can choose the wrong magnetic order, or give one to a crystal that really has none."], "caution": "The crystal's structure or ground state is in some doubt; see the notes after the results.", "structure": {"cell": {"a": 5.348, "b": 5.366, "c": 8.512, "alpha": 91.2, "beta": 90.32, "gamma": 119.65}, "sites": [["Cs", "1a", 0, 0, 0], ["Ni", "1b", 0, 0, 0.5], ["Tc", "2i", 0.3483, 0.6645, 0.7025], ["O", "2i", 0.0902, 0.7361, 0.6242], ["O", "2i", 0.2978, 0.3328, 0.6357], ["O", "2i", 0.3069, 0.062, 0.3412], ["O", "2i", 0.317, 0.6493, 0.9039]], "relaxed_in": "r²SCAN+U (U = 2.4 eV on Ni)", "starting_structure": "a calculated one from the Alexandria database"}, "values": {"mean_charges_e": {"Cs": 0.92, "Ni": 1.42, "Tc": 2.5, "O": -0.92}, "mean_basin_volumes_Å3": {"Cs": 35.6, "Ni": 8.6, "Tc": 11.8, "O": 17.1}}, "ground_state": {"method": "r²SCAN+U", "program": "our DFT code", "energy_above_hull_meV_per_atom": 61, "magnetic_order": "ferromagnetic", "kind_of_order_is_decided_in_this_method": false}, "notes_on_the_results": {"notes": ["The basins leave out 4% of the cell, where the density is under 0.001 electrons per bohr³.", "The remaining notes are on the crystal's structure and ground state.", "The crystal's relaxation began in space group P-3 with 12 atoms in the primitive cell, and didn't keep that symmetry.", "The magnetic order is undecided, since the lowest states are too close to rank with confidence.", "The ground state's Fermi level lies about 0.2 eV above a gap of about 2.5 eV, with 1 electron between them for every 12 atoms.", "The crystal comes out as a metal with its U, which suits insulators: a U favours moments, and an order of charges or orbitals that would open a gap can be missed."]}, "run_times": {"this_property": ["Our DFT code, r²SCAN+U single point with Bader charges (12 atoms, 405 k-points, spin-polarised): 1.9 min on 16 vCPUs (Intel Xeon)."]}}